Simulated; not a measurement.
{"formula": "Ca3AsP2", "space_group": "P-62m", "property": "Bader charges", "method": {"name": "r²SCAN+rVV10, with Bader's analysis of the density", "program": "our DFT code", "known_error": "In our tests on over 100 crystals, our DFT code's and VASP's mean charges of an element differed by 0.01 e in the median, and by about 0.3 e at most, in perchlorates, where our DFT code's match a calculation with all the electrons."}, "notes": ["A Bader charge is not an oxidation state: in a salt it's usually smaller, and in an alloy it also counts how the atoms share the space.", "Our own script averages the atoms' charges, and gives any maximum of the density on a bond between two like atoms of a non-metal or metalloid to those atoms."], "caution": "The crystal's structure or ground state is in some doubt; see the notes after the results.", "values": {"mean_charges_e": {"Ca": 1.42, "As": -1.4, "P": -1.43}, "mean_basin_volumes_Å3": {"Ca": 14.5, "As": 36.1, "P": 34.1}}, "structure": {"cell": {"a": 7.698, "c": 5.757}, "sites": [["Ca", "3f", 0.3181, 0, 0], ["Ca", "3g", 0.641, 0, 0.5], ["As", "2e", 0, 0, 0.2858], ["P", "4h", "1/3", "2/3", 0.2012]], "relaxed_in": "r²SCAN+rVV10", "starting_structure": "a calculated one from the Open Quantum Materials Database"}, "ground_state": {"method": "r²SCAN+rVV10", "program": "our DFT code", "energy_above_hull_meV_per_atom": 10, "magnetic_order": "none"}, "notes_on_the_results": {"notes": ["The remaining notes are on the crystal's structure and ground state.", "At its size, the gap in r²SCAN+rVV10 is typically 20 to 40% too narrow, by our tests, and can be under half the real one."]}, "run_times": {"this_property": ["Our DFT code, r²SCAN+rVV10 single point with Bader charges (12 atoms, 175 k-points): 22 s on 4 vCPUs (AMD EPYC)."]}}